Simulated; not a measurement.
{"formula": "RbYbS2", "space_group": "R-3m", "property": "relaxed structure and formation energy", "method": {"name": "r²SCAN+rVV10", "program": "our DFT code", "known_error": "On compounds with a large volume per atom in our tests, it missed measured formation enthalpies by 0.06 eV per atom and volumes by 1.7% on average."}, "notes": ["A learned potential took the relaxation's first steps, and DFT finished it. No distortion of lower symmetry was looked for, except any that an order of spins or orbitals brings, so the crystal may be unstable against one.", "The values with spin–orbit coupling rest on a further run, with no atom moved and the spins started along c. All the others leave it out. In our tests on six compounds, our DFT code and VASP differed by 0.01 eV per atom on average in the coupling's effect on the formation energy.", "The hull is built from a list of measured and predicted phases of these elements, in the same method. Most of those were relaxed by a learned potential and then loosely by DFT, which in a few left the potential's cell as it was.", "The states at the Fermi level are averaged over about 0.1 eV.", "The formation energy is relative to bcc Rb, fcc Yb and orthorhombic S₈.", "r²SCAN binds trivalent Yb too weakly, by about 0.6 eV for each Yb atom beyond its usual error, and divalent YbCl₂ by 0.4, in our tests against measurement. It also puts Yb's filled 4f levels too high, which narrows the gap of a compound of divalent Yb or closes it.", "r²SCAN+rVV10 can give a metal moments that are too large, or that the real one lacks, and can choose the wrong order."], "caution": "Some of these results are doubtful; see the notes after them.", "structure": {"cell": {"a": 4.018, "c": 22.567}, "sites": [["Rb", "3a", 0, 0, 0], ["Yb", "3b", 0, 0, 0.5], ["S", "6c", 0, 0, 0.2298]], "relaxed_in": "r²SCAN+rVV10", "before_relaxation": {"source": "a measured one from the Crystallography Open Database", "space_group": "R-3m", "cell": {"a": 3.991, "c": 22.717}, "sites": [["Rb", "3a", 0, 0, 0], ["Yb", "3b", 0, 0, 0.5], ["S", "6c", 0, 0, 0.2308]]}}, "values": {"formation_energy_eV_per_atom": -1.939, "energy_above_hull_meV_per_atom": 1, "cohesive_energy_eV_per_atom": 4.25, "band_gap_eV": 0.0, "states_at_fermi_level_per_eV_per_atom": 0.45, "unenhanced_sommerfeld_coefficient_mJ_per_K2_per_mol_of_atoms": 1.06, "density_g_per_cm3": 5.09, "volume_Å3_per_atom": 26.29, "magnetic_order": "antiferromagnetic", "kind_of_order_is_decided_in_this_method": true, "net_moment_μB_per_formula_unit": 0.0, "formation_energy_with_spin_orbit_eV_per_atom": -1.962, "band_gap_with_spin_orbit_eV": 0.0, "states_at_fermi_level_with_spin_orbit_per_eV_per_atom": 0.51, "dimensions_of_bonding": 3, "is_polar": false, "nearest_neighbours_Å": {"Yb–S": 2.72, "Rb–S": 3.29}, "neighbours": {"Rb": "6 S at 3.29 Å [RbS₆ octahedron, angles 75 to 105°]", "Yb": "6 S at 2.72 Å [YbS₆ octahedron, angles 85 to 95°]", "S": "3 Yb at 2.72 Å and 3 Rb at 3.29 Å"}, "lowest_mixture_of_other_formulas": [{"formula": "RbYb2S3", "space_group": "P6_3/mmc", "share_of_atoms": 0.75, "formation_energy_eV_per_atom": -2.22, "structure_is_by_analogy": true}, {"formula": "Rb2S2", "space_group": "P-62m", "share_of_atoms": 0.25, "formation_energy_eV_per_atom": -1.103, "structure_is_from": "the Materials Project"}], "energy_above_that_mixture_meV_per_atom": 1}, "measured": ["Measured at 293 K: a = 3.991 Å and c = 22.717 Å (European Journal of Solid State and Inorganic Chemistry 33, 213, 1996; COD 4030789). The relaxed volume is 0.7% larger. In the measured cell, the relaxed fractional coordinates put every atom within 0.03 Å of its measured place.", "Measured: volume 26.11 Å³/atom (293 K, diffraction)."], "notes_on_the_results": {"notes": ["Through its 6 S, Yb shares edges with 6 Yb. That count leaves out Rb.", "Another structure of this formula, one built by analogy with a form of CsYbS₂, in space group P6_3/mmc, is level with the crystal, and has nearly the same volume.", "The relaxed crystal is itself among the listed phases, one from the Materials Project, and the Materials Project or the COD lists a sample in its space group.", "With an open 4f shell on Yb, the crystal may really have a gap: in our tests r²SCAN left none in NaYbS₂, to which HSE06 gave 2.2 eV."]}, "run_times": {"relaxation_and_ground_state": ["Our DFT code, r²SCAN+rVV10 single point, 9 runs: from 8 s (4 atoms, 500 k-points, light settings) to 30 s (4 atoms, 196 k-points, spin-polarised, light settings) on 4 vCPUs (AMD EPYC), summing to 3.5 min.", "Our DFT code, r²SCAN+rVV10 single point, 7 runs (spin-polarised): from 16 s (8 atoms, 256 k-points, light settings) to 4.2 min (16 atoms, 784 k-points) on 16 vCPUs (AMD EPYC), summing to 8.1 min.", "Our DFT code, r²SCAN+rVV10 relaxation, 3 runs (4 atoms, spin-polarised): from 54 s (392 k-points, 6 steps) to 1.7 min (3,136 k-points, 4 steps) on 16 vCPUs (AMD EPYC), summing to 4.2 min.", "Our DFT code, r²SCAN+rVV10 single point with band energies (16 atoms, 784 k-points, bands at 179 k-points, spin-polarised): 4.2 min on 16 vCPUs (AMD EPYC).", "Our DFT code, r²SCAN+rVV10 single point with density of states (16 atoms, 48 k-points, 384-point k-mesh for the density of states, spin-polarised): 59 s on 16 vCPUs (AMD EPYC).", "Our DFT code, r²SCAN+rVV10+SOC single point with density of states (16 atoms, 48 k-points, 384-point k-mesh for the density of states): 11 min on 16 vCPUs (AMD EPYC).", "Together these used 7.8 vCPU-hours."]}}